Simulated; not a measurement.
{"formula": "RbFeBP2O8(OH)", "space_group": "P2_1/c", "property": "refractive index and optical absorption", "method": {"name": "r²SCAN+U by independent particles, moved to HSE06's gap, without excitons, local fields, phonons or spin–orbit coupling", "program": "dft", "known_error": "We have no test on magnets, and in our tests on 54 other crystals with direct gaps over 1.2 eV, it missed the refractive index measured below the gap by 3% on average."}, "notes": ["In a magnet one shift for all transitions is crude, and those within an ion's own shell, which colour many such crystals, are missing.", "The onsets share the error of HSE06's gap. In our tests on 44 magnetic insulators of 3d metals, HSE06 missed the measured gap, mostly an edge of absorption, by 0.7 eV on average, and was usually too wide.", "Coordinates of k are in the reciprocal axes of the conventional cell.", "The remaining notes are on the crystal's structure and ground state.", "In our tests on oxides, the gap in r²SCAN with a U missed measured ones by 0.5 eV on average, and was about as often too wide as too narrow.", "r²SCAN+U can choose the wrong magnetic order, or give one to a crystal that really has none."], "values": {"refractive_index_at_long_wavelengths": 1.64, "electronic_permittivity": 2.67, "refractive_index_at_589_nm": 1.66, "refractive_index_at_589_nm_by_polarisation": {"along b": 1.64, "along a": 1.66, "perpendicular to the ab plane": 1.68}, "birefringence_at_long_wavelengths": 0.03, "birefringence_at_589_nm": 0.036, "abbe_number": 34, "onset_of_direct_absorption_at_1_per_μm_eV": 4.23, "onset_above_band_gap_eV": 0.04, "onset_of_direct_absorption_at_10_per_μm_eV": 4.4, "direct_absorption_at_589_nm_per_μm": 0, "efficiency_of_an_ideal_solar_cell_0.5_μm_thick_by_direct_absorption_percent": 0.0}, "structure": {"cell": {"a": 9.43, "b": 8.342, "c": 9.721, "beta": 102.06}, "sites": [["Rb", "4e", 0.1917, 0.0996, 0.065], ["Fe", "4e", 0.2076, 0.6559, 0.9328], ["H", "4e", 0.4003, 0.0777, 0.5055], ["B", "4e", 0.3342, 0.0598, 0.6943], ["P", "4e", 0.075, 0.5613, 0.2079], ["P", "4e", 0.4207, 0.7401, 0.7185], ["O", "4e", 0.0748, 0.5116, 0.8072], ["O", "4e", 0.0905, 0.6648, 0.0826], ["O", "4e", 0.1066, 0.6529, 0.3477], ["O", "4e", 0.1892, 0.0792, 0.7238], ["O", "4e", 0.3139, 0.0509, 0.5389], ["O", "4e", 0.3473, 0.6292, 0.8061], ["O", "4e", 0.3641, 0.7185, 0.5619], ["O", "4e", 0.4128, 0.2058, 0.7464], ["O", "4e", 0.41, 0.582, 0.2634]], "relaxed_in": "r²SCAN+U (U = 2.5 eV on Fe)", "starting_structure": "a calculated one from the Materials Project"}, "ground_state": {"method": "r²SCAN+U", "program": "dft", "energy_above_hull_meV_per_atom": 0, "magnetic_order": "antiferromagnetic"}, "notes_on_the_results": {"notes": ["Every transition is moved up by 1.13 eV, which makes the least direct gap 4.19 eV, as in HSE06. That is also its band gap.", "The transition across r²SCAN+U's least direct gap, at the zone-boundary point k = (0, 0.5, 0), is forbidden or nearly so: its Kane energy 2|p|²/m is under 0.01 eV. No transition at that point up to 3.0 eV higher has a mean Kane energy of 1 eV.", "The polarisations' onsets lie close together: their spread, from where one reaches 1 per μm to where all do, is 0.03 eV.", "Up to 11 eV, the mean ε₂, smoothed by 0.1 eV, has peaks of 1.2 at 4.6 eV and 1.0 at 5.3 eV."]}, "run_times": {"this_property": ["HSE06 single point with band energies (60 atoms, 8 k-points, bands at 6 k-points, spin-polarised): 55 s on 32 vCPUs (AMD EPYC).", "r²SCAN+U single point with independent-particle optics (60 atoms, 54 k-points, 372 bands, k·p interpolation between the k-points, spin-polarised): 4.6 min on 16 vCPUs (AMD EPYC).", "r²SCAN+U single point with independent-particle optics (60 atoms, 54 k-points, 1 k-point for the optics, 110 empty bands, spin-polarised): 3.6 min on 16 vCPUs (AMD EPYC).", "Together these used 2.7 vCPU-hours."]}}